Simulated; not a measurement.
{"formula": "Mg3Zn9Al2", "space_group": "Immm", "property": "Bader charges", "method": {"name": "r²SCAN, with Bader's analysis of the density", "program": "our DFT code", "known_error": "In our tests on over 100 crystals, our DFT code's and VASP's mean charges of an element differed by 0.01 e in the median, and by about 0.3 e at most, in perchlorates, where our DFT code's match a calculation with all the electrons."}, "notes": ["Sites are numbered by element in the order of the structure's list, and are given only where an element's atoms differ by 0.05 e or more.", "A Bader charge is not an oxidation state: in a salt it's usually smaller, and in an alloy it also counts how the atoms share the space.", "Our own script averages the atoms' charges, and gives any maximum of the density on a bond between two like atoms of a non-metal or metalloid to those atoms.", "Electrons between the atoms, as in an electride, count as an atom's unless the density has a maximum there."], "structure": {"cell": {"a": 4.18, "b": 9.138, "c": 12.098}, "sites": [["Mg", "2a", 0, 0, 0], ["Mg", "4i", 0, 0, 0.2857], ["Zn", "2d", 0.5, 0, 0.5], ["Zn", "8l", 0, 0.2797, 0.1355], ["Zn", "8l", 0, 0.3656, 0.3404], ["Al", "4h", 0, 0.1764, 0.5]], "relaxed_in": "r²SCAN", "starting_structure": "a calculated one from the Alexandria database"}, "values": {"mean_charges_e": {"Mg": 1.58, "Zn": -0.7, "Al": 0.77}, "charges_of_unlike_sites_e": {"Zn1": -0.88, "Zn2": -0.57, "Zn3": -0.78}, "mean_basin_volumes_Å3": {"Mg": 6.9, "Zn": 20.4, "Al": 13.6}}, "ground_state": {"method": "r²SCAN", "program": "our DFT code", "energy_above_hull_meV_per_atom": 73, "magnetic_order": "none"}, "run_times": {"this_property": ["Our DFT code, r²SCAN single point with Bader charges (14 atoms, 400 k-points): 19 s on 16 vCPUs (AMD EPYC)."]}}